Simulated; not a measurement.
{"formula": "Ba2CoSi2O7", "space_group": "C2/c", "property": "altermagnetism and spin splitting", "method": {"name": "r²SCAN+U (U = 2.3 eV on Co)", "program": "dft", "known_error": "Its classing of a given order agreed with a second analysis for all 137 antiferromagnets in our tests, so it is as sure as the calculated order and structure."}, "notes": ["These values belong to the calculated collinear order, which may well not be the real one, and another order would have others.", "The remaining notes are on the crystal's structure and ground state.", "In our tests on oxides, the gap in r²SCAN with a U missed measured ones by 0.5 eV on average, and was about as often too wide as too narrow.", "r²SCAN+U can choose the wrong magnetic order, or give one to a crystal that really has none."], "structure": {"cell": {"a": 8.469, "b": 10.742, "c": 8.485, "beta": 111.44}, "sites": [["Ba", "8f", 0.2265, 0.0419, 0.4737], ["Co", "4e", 0, 0.7423, 0.25], ["Si", "8f", 0.1135, 0.2823, 0.1378], ["O", "4e", 0, 0.3332, 0.25], ["O", "8f", 0.0272, 0.353, 0.9565], ["O", "8f", 0.1099, 0.1329, 0.1321], ["O", "8f", 0.2001, 0.1563, 0.7637]], "relaxed_in": "r²SCAN+U (U = 2.3 eV on Co)", "starting_structure": "a measured one from the Crystallography Open Database"}, "values": {"is_altermagnet": false, "largest_spin_moment_within_a_sphere_μB": 2.52}, "ground_state": {"method": "r²SCAN+U", "program": "dft", "energy_above_hull_meV_per_atom": 0, "magnetic_order": "antiferromagnetic"}, "notes_on_the_results": {"notes": ["In the calculated order, spins are opposed in all of the Co–Co pairs at 4.78 Å and in all at 6.72 Å. The real crystal's pattern can be another.", "It isn't an altermagnet, since an inversion takes one spin's atoms to the other's, which makes the two spins' bands the same at every k-point. None of the orders that were searched is one."]}}